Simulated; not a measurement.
{"formula": "CuAlS2", "space_group": "P-4m2", "property": "point defect", "of": {"defect": "S vacancy"}, "method": {"name": "HSE06 supercell at one k-point, with the atoms held where r²SCAN left them after a search in PBEsol, and corrected for its size", "program": "VASP 6.6.1, with our DFT code for the band gap and the permittivities, and pydefect 0.10.1 for the correction", "known_error": "Seven anion vacancies' levels were 0.5 eV from measured ones on average."}, "notes": ["Charges from +2 to −4 were calculated, in a supercell of 48 atoms whose images lie 9.9 Å apart. There, at one mean-value k-point, away from Γ, VASP relaxed 19 defect structures with PBEsol, and then, with r²SCAN, the best at each charge that the defect held. A relaxation stops, often at its first step in the second functional, once it is predicted to gain under 4 meV more in the first or 8 meV in the second, and that gain is counted. One that runs out of steps may have up to 50 meV left. The size correction (after Kumagai and Oba) uses a static permittivity of 7.7 to 8.2 by axis.", "Only the nearest neighbours are listed, so longer bonds may be left out.", "The remaining notes are on the crystal's structure and ground state.", "r²SCAN puts Cu's and Ag's filled d levels too high, so such a compound's gap is typically 0.6 to 1.1 eV too narrow, and can close."], "caution": "Some of these results are doubtful; see the notes after them.", "values": {"host_band_gap_eV": 2.76, "stable_charges": [2, 0, -1], "transition_levels": [{"charges": "+2/0", "above_valence_band_eV": 0.39, "below_conduction_band_eV": 2.37}, {"charges": "0/-1", "above_valence_band_eV": 1.72, "below_conduction_band_eV": 1.03}]}, "structure": {"cell": {"a": 3.709, "c": 5.326}, "sites": [["Cu", "1a", 0, 0, 0], ["Al", "1c", 0.5, 0.5, 0.5], ["S", "2g", 0, 0.5, 0.2529]], "relaxed_in": "r²SCAN", "starting_structure": "a calculated one from the Open Quantum Materials Database"}, "ground_state": {"method": "r²SCAN", "program": "our DFT code", "energy_above_hull_meV_per_atom": 13, "magnetic_order": "none"}, "notes_on_the_results": {"notes": ["VASP then ran HSE06 on five of the defect's structures and on the perfect cell, with the atoms held. Those are the states that were stable in r²SCAN or might become so, and the hybrid hasn't tested any other charge. The valence-band top is the perfect cell's highest level, moved by r²SCAN's step from its k-point to the true top, and the gap of 2.8 eV is HSE06's by our DFT code.", "As the Fermi level rises through the gap, the defect's charge goes from +2 to 0, then −1. (+2/0) lies 0.39 eV above the valence-band top and 2.37 eV below the conduction-band bottom. It takes more than one electron at once (negative U), and there the charge +1 lies 1.17 eV higher. (0/−1) lies 1.72 eV above the valence-band top and 1.03 eV below the conduction-band bottom.", "Counting from the valence-band top, the study from r²SCAN's energies, in the same gap, has (+2/0) at 0.39 eV; (0/−1) at 1.74 eV.", "At a charge of +2, one Al atom nearby moves 1.0 Å away from the site, and then has 3 S at 2.22 Å, while one other Al atom moves 1.0 Å away from the site. At a charge of 0, its 2 nearest Al (at first 2.27 Å away) move about 0.25 Å inwards, and its 2 nearest Cu (at first 2.29 Å away) move about 0.8 Å inwards. At a charge of −1, with one unpaired electron and 65% of the atoms' spin on two Al and two Cu, one Cu atom nearby moves 1.1 Å towards the site, and then has 1 Cu at 2.38 Å, 2 S at 2.38 to 2.84 Å and 2 Al at 2.59 to 2.62 Å, while one other Cu atom moves 1.1 Å towards the site.", "HSE06 often makes so wide a gap too narrow, by a few tenths of an eV or, in the widest, by over 2 eV, so levels may lie further from one edge or both than is given, and one just inside the true gap may be missed.", "The remaining notes are on the crystal's structure and ground state.", "The crystal lies 13 meV per atom above another structure of this formula, a measured one (COD 9009930) in space group I-42d."]}, "run_times": {"this_property": ["Our DFT code, r²SCAN single point (4 atoms, 108 k-points): 5 s on 4 vCPUs (AMD EPYC).", "Our DFT code, HSE06 single point with band energies (4 atoms, 108 k-points, bands at 1 k-point): 11 s on 16 vCPUs (AMD EPYC).", "Our DFT code, r²SCAN single point with band energies (4 atoms, 256 k-points, bands at 4 k-points): 6 s on 4 vCPUs (AMD EPYC).", "Our DFT code, r²SCAN DFPT Γ-point phonons, permittivity and Born charges with their ground state (4 atoms, 192 k-points, further k-points of its own for the field's response): 41 s on 4 vCPUs (AMD EPYC).", "pydefect, finite-size charge corrections, 26 runs: 1 to 3 s each on 4 vCPUs (Intel Xeon), summing to 52 s.", "Its runs, timed or not, include those on the perfect crystal, and the semilocal search for the defect's structures."]}}